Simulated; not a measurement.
{"formula": "LiClF", "space_group": "P-1", "property": "band gap", "method": {"name": "HSE06, without phonons or spin–orbit coupling, but for the values that name the coupling", "program": "dft"}, "notes": ["HSE06's band edges were sought on its k-mesh, at points where the ground state's bands lie at or near their edges, and where its own levels pointed to a narrower gap. So a place that symmetry doesn't fix is usually taken from those bands, and is only rough.", "Coordinates of k are in the reciprocal axes of the conventional cell."], "values": {"band_gap_eV": 4.72, "gap_type": "indirect", "valence_top_at": "zone-boundary point k = (0, 0.5, 0)", "conduction_bottom_at": "zone-boundary point k = (0, 0, 0.5)", "least_direct_gap_eV": 4.77, "least_direct_gap_at": "near k = (0.05, 0.07, −0.45)", "band_gap_with_spin_orbit_eV": 4.72}, "structure": {"cell": {"a": 3.647, "b": 3.75, "c": 7.187, "alpha": 93.53, "beta": 93.03, "gamma": 90.15}, "sites": [["Li", "2i", 0.2527, 0.2515, 0.0205], ["Cl", "2i", 0.0823, 0.5884, 0.3793], ["F", "2i", 0.2563, 0.7573, 0.0504]], "relaxed_in": "r²SCAN+rVV10", "starting_structure": "a calculated one from the Alexandria database"}, "ground_state": {"method": "r²SCAN+rVV10", "program": "dft", "energy_above_hull_meV_per_atom": 108, "band_gap_eV": 3.43, "magnetic_order": "none"}, "notes_on_the_results": {"notes": ["Spin–orbit coupling doesn't change the gap in r²SCAN on this structure, and so is taken not to change HSE06's."], "on_the_method": {"known_error": "In our tests on ten ionic halides to which it gave 4 to 6 eV, HSE06 was 1.1 to 2.6 eV narrower than the measured band gap."}}, "run_times": {"this_property": ["HSE06 single point with band energies (6 atoms, 60 k-points, bands at 11 k-points): 4 s on 16 vCPUs (AMD EPYC).", "r²SCAN single point, 2 runs (6 atoms): 6 s (96 k-points) and 15 s (392 k-points) on 4 vCPUs (Intel Xeon).", "r²SCAN single point with band energies, 3 runs (6 atoms, 96 k-points): from 8 s (bands at 15 k-points) to 13 s (bands at 320 k-points) on 4 vCPUs (Intel Xeon), summing to 30 s.", "r²SCAN+SOC single point with band energies (6 atoms, 96 k-points, with a search for the band edges over many further k-points): 8 s on 16 vCPUs (Intel Xeon).", "Together these used 6.6 vCPU-minutes.", "Of these, the runs added for a study of the band edges with spin–orbit coupling (methods run: r²SCAN, r²SCAN+SOC) used 5.5 vCPU-minutes.", "A calculation may also rest on runs that weren't added for it."]}}